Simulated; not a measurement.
{"formula": "MgNiP2O7", "space_group": "P2_1/c", "property": "effective masses", "method": {"name": "r²SCAN+U without spin–orbit coupling or phonons, as the bare bands' conductivity masses, averaged over each edge's carriers at 300 K", "program": "The DFT code and BoltzTraP2 26.3.1"}, "notes": ["A carrier's mass is the harmonic mean over directions.", "The distance to the next band is the least at one k-point, among the states within 0.1 eV of the edge.", "The moments are held in their order, which a real crystal may have lost at 300 K. Another order, even of nearly the same energy, can halve or double a heavy mass.", "Values are capped at 50 mₑ. A heavier mass is only rough, and the interpolation's noise can make it far too light.", "These masses can depend strongly on the U, and with the same U two codes differed by a quarter in one of our tests. Real carriers in such a crystal may hop as small polarons, which are left out.", "The remaining notes are on the crystal's structure and ground state.", "In our tests on oxides of divalent Mn or Ni, the gap in r²SCAN with a U was mostly too narrow, by up to 1.8 eV.", "r²SCAN+U can choose the wrong magnetic order, or give one to a crystal that really has none."], "caution": "Some of these results are doubtful; see the notes after them.", "values": {"electron_mass_mₑ": "over 50", "electron_masses_by_direction_mₑ": {"along b": "over 50", "at 2° from c": "over 50", "at 2° from the normal to the bc plane": "over 50"}, "electron_density_of_states_mass_mₑ": 30, "effective_density_of_conduction_states_at_300_K_per_cm3": 4.2e+21, "distance_to_the_next_conduction_band_of_its_spin_eV": 0.0, "hole_mass_mₑ": 10, "hole_masses_by_direction_mₑ": {"along c": 7.0, "along b": 7.1, "normal to the bc plane": "over 50"}, "hole_density_of_states_mass_mₑ": 7.0, "effective_density_of_valence_states_at_300_K_per_cm3": 4.7e+20, "distance_to_the_next_valence_band_of_its_spin_eV": 0.0}, "structure": {"cell": {"a": 6.95, "b": 8.294, "c": 9.034, "beta": 113.96}, "sites": [["Mg", "4e", 0.1951, 0.0568, 0.3214], ["Ni", "4e", 0.2706, 0.0759, 0.8909], ["P", "4e", 0.0274, 0.7259, 0.9658], ["P", "4e", 0.4398, 0.7291, 0.2575], ["O", "4e", 0.0229, 0.0904, 0.6584], ["O", "4e", 0.0504, 0.6108, 0.3976], ["O", "4e", 0.1264, 0.2328, 0.4524], ["O", "4e", 0.2475, 0.6675, 0.0976], ["O", "4e", 0.3801, 0.2369, 0.2981], ["O", "4e", 0.3841, 0.614, 0.8116], ["O", "4e", 0.4771, 0.5925, 0.3798]], "relaxed_in": "r²SCAN+U (U = 2.4 eV on Ni)", "starting_structure": "a calculated one from the Materials Project"}, "ground_state": {"method": "r²SCAN+U", "program": "dft", "energy_above_hull_meV_per_atom": 1, "magnetic_order": "antiferromagnetic"}, "notes_on_the_results": {"notes": ["Electrons: 85 mₑ along b, 190 at 2° from c and 980 at 2° from the normal to the bc plane, with a harmonic mean of 170. Their density-of-states mass, with all bands and valleys, is 30.2 mₑ. Two bands of one spin meet at the edge, to within 5 meV.", "Holes: 6.99 mₑ along c, 7.10 along b and 80 normal to the bc plane, with a harmonic mean of 10.1. Their density-of-states mass, with all bands and valleys, is 7.04 mₑ. At the edge's own wavevector, the next band of its spin lies 0.04 eV lower. Among the states within 0.1 eV of the edge, that vertical distance falls to zero.", "The magnetic cell is twice as large as the crystal's primitive cell. That folds the bands, so the next band can be the same one, brought from another wavevector."], "on_the_method": {"known_error": "We have no test on magnets or on bands as narrow as its electrons' and holes', whose masses depend strongly on the functional and the U, and whose real carriers often hop as small polarons."}}, "run_times": {"this_property": ["r²SCAN+U single point with band energies, 10 runs (88 atoms, 48 k-points, spin-polarised): from 33 s (bands at 1 k-point) to 5.9 min (bands at 141 k-points) on 16 vCPUs (AMD EPYC), summing to 33 min.", "BoltzTraP2, band interpolation and Boltzmann transport (88 atoms, 48 bands, 137 irreducible k-points): 7 s on 4 vCPUs (AMD EPYC).", "Together these used 8.7 vCPU-hours."]}}